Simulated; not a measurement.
{"formula": "C7H13NO2", "space_group": "P-1", "property": "band gap", "method": {"name": "HSE06, without phonons or spin–orbit coupling, but for the values that name the coupling", "program": "dft", "known_error": "In our tests on crystals of molecules or rare-gas atoms, HSE06's gap was 2 to 4.6 eV narrower than our G₀W₀'s and 3.8 narrower than one measured band gap, though 0.3 above one edge of absorption."}, "notes": ["Coordinates of k are in the reciprocal axes of the conventional cell."], "structure": {"cell": {"a": 4.99, "b": 6.339, "c": 12.14, "alpha": 95.96, "beta": 102.92, "gamma": 111.12}, "sites": [["C", "2i", -0.0035, 0.3398, 0.2835], ["C", "2i", 0.0836, 0.7763, 0.8437], ["C", "2i", 0.1654, 0.6004, 0.2951], ["C", "2i", 0.1744, 0.244, 0.3693], ["C", "2i", 0.1829, 0.2838, 0.106], ["C", "2i", 0.3555, 0.5445, 0.1256], ["C", "2i", 0.4427, 0.6563, 0.2525], ["H", "2i", 0.0142, 0.6655, 0.2434], ["H", "2i", 0.0918, 0.6898, 0.4572], ["H", "2i", 0.1923, 0.9635, 0.8531], ["H", "2i", 0.1036, 0.2079, 0.0136], ["H", "2i", 0.211, 0.6884, 0.6923], ["H", "2i", 0.2502, 0.722, 0.8937], ["H", "2i", 0.2173, 0.6214, 0.0751], ["H", "2i", 0.3067, 0.9062, 0.4058], ["H", "2i", 0.3307, 0.205, 0.1467], ["H", "2i", 0.4477, 0.7195, 0.4633], ["H", "2i", 0.4061, 0.4081, 0.6953], ["H", "2i", 0.4445, 0.416, 0.9047], ["H", "2i", 0.4411, 0.1561, 0.7335], ["O", "2i", 0.1907, 0.2986, 0.4747], ["O", "2i", 0.2982, 0.1211, 0.3332], ["N", "2i", 0.2578, 0.7348, 0.4151]], "relaxed_in": "r²SCAN+rVV10", "starting_structure": "a measured one from the Crystallography Open Database"}, "values": {"band_gap_eV": 6.66, "gap_type": "direct", "valence_top_at": "zone-boundary point k = (0.5, 0, 0)", "conduction_bottom_at": "zone-boundary point k = (0.5, 0, 0)", "least_direct_gap_eV": 6.66, "band_gap_with_spin_orbit_eV": 6.66}, "ground_state": {"method": "r²SCAN+rVV10", "program": "dft", "energy_above_hull_meV_per_atom": 72, "band_gap_eV": 5.38, "magnetic_order": "none"}, "notes_on_the_results": {"notes": ["The valence bands are as high at the zone-boundary point k = (0.5, 0, −0.5), to within 0.01 eV.", "Spin–orbit coupling doesn't change the gap in r²SCAN on this structure, and so is taken not to change HSE06's.", "The remaining notes are on the crystal's structure and ground state.", "Its volume ends 8% smaller than in the measured structure from which it began. The calculation leaves out thermal and zero-point expansion."]}, "run_times": {"this_property": ["HSE06 single point with band energies (46 atoms, 18 k-points, bands at 6 k-points): 14 s on 16 vCPUs (AMD EPYC).", "r²SCAN single point, 2 runs (46 atoms): 7 s (32 k-points) and 13 s (140 k-points) on 16 vCPUs (AMD EPYC).", "r²SCAN single point with band energies, 3 runs (46 atoms, 32 k-points): from 6 s (bands at 15 k-points) to 14 s (bands at 112 k-points) on 16 vCPUs (AMD EPYC), summing to 31 s.", "r²SCAN+SOC single point with band energies (46 atoms, 32 k-points, with a search for the band edges over many further k-points): 16 s on 16 vCPUs (AMD EPYC).", "Together these used 22 vCPU-minutes.", "Of these, the runs added for a study of the band edges with spin–orbit coupling (methods run: r²SCAN, r²SCAN+SOC) used 18 vCPU-minutes.", "A calculation may also rest on runs that weren't added for it."]}}